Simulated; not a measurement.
{"formula": "KZnSF", "space_group": "P6_3mc", "property": "spin–orbit splittings at the band edges", "method": {"name": "r²SCAN with spin–orbit coupling", "program": "dft", "known_error": "In our tests on 11 semiconductors with no atom heavier than tellurium, r²SCAN's split-off energies were typically 5% under the measured ones (in Carrier and Wei, arXiv:cond-mat/0403409), while its gaps are usually too narrow, and its spin splittings have had only one test against measurement (Sakano et al., arXiv:1205.3005)."}, "notes": ["The bands, and so the gap, were made self-consistent with spin–orbit coupling, with no atom moved.", "The remaining notes are on the crystal's structure and ground state.", "The gap in r²SCAN is typically 20 to 30% too narrow, by our tests."], "values": {"r²SCAN_gap_without_the_coupling_eV": 3.17, "r²SCAN_gap_with_the_coupling_eV": 3.15, "valence_top_at": "Γ", "conduction_bottom_at": "Γ", "valence_spin_splitting_meV": 0, "valence_spin_splitting_coefficient_α_eV_Å": "under 0.05", "conduction_spin_splitting_meV": 0, "conduction_spin_splitting_coefficient_α_eV_Å": "under 0.05"}, "structure": {"cell": {"a": 3.897, "c": 12.381}, "sites": [["K", "2b", "1/3", "2/3", 0], ["Zn", "2a", 0, 0, 0.2499], ["S", "2b", "1/3", "2/3", 0.6965], ["F", "2a", 0, 0, 0.4081]], "relaxed_in": "r²SCAN", "starting_structure": "a calculated one from the Alexandria database"}, "ground_state": {"method": "r²SCAN", "program": "dft", "energy_above_hull_meV_per_atom": 27, "magnetic_order": "none"}, "notes_on_the_results": {"notes": ["Without the coupling, neither edge is a threefold level that lies clear of the other bands, so no split-off energy is given.", "Spins at the valence edge: the band's two branches lie within 1 meV of each other. Near Γ they have no splitting that is linear in k, or one with a coefficient under 0.05 eV Å.", "Spins at the conduction edge: the band's two branches lie within 1 meV of each other. Near Γ they have no splitting that is linear in k, or one with a coefficient under 0.05 eV Å."]}, "run_times": {"this_property": ["r²SCAN+SOC single point with band energies (8 atoms, 72 k-points, with a search for the band edges over many further k-points): 18 s on 16 vCPUs (Intel Xeon)."]}}